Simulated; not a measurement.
{"formula": "PaH2Cl2", "space_group": "R-3m", "property": "magnetic ground state among collinear orders", "method": {"name": "r²SCAN+rVV10", "program": "dft", "known_error": "On compounds of Ce, Yb and the actinides in our tests, it told rightly whether a magnet has a net moment or is an antiferromagnet in 29 of 41, and gave moments to 30 of 43 that have no magnetic order. Its competing phases and elements may have used any of our builds. Put on one zero, their energies agreed within 0.13 meV per atom in nine of ten, but about one magnetic run in fifty ended in another state."}, "notes": ["The moments are spins alone, and a site's is that within a sphere whose radius is about 0.4 of its atom's shortest bond.", "The values with spin–orbit coupling rest on a further run, with no atom moved and the spins started along c. All the others leave it out.", "The polarisation is averaged over about 0.1 eV.", "Few compounds of Pa have been made, so a missing competing phase is likelier than usual.", "A partly filled 5f shell has several states in r²SCAN, and a calculation can end in one that is up to 0.1 eV per atom above the lowest, with another gap and another ranking of the magnetic orders. In our tests, r²SCAN's volumes for metals with moments on uranium, plutonium or americium ran from 6% too small to 15% too large.", "Without a U, r²SCAN+rVV10 can turn an insulating oxide or halide with moments into a metal.", "r²SCAN+rVV10 can give a metal moments that are too large, or that the real one lacks, and can choose the wrong order."], "caution": "Some of these results are doubtful; see the notes after them.", "structure": {"cell": {"a": 3.686, "c": 21.009}, "sites": [["Pa", "3a", 0, 0, 0], ["H", "6c", 0, 0, 0.3545], ["Cl", "6c", 0, 0, 0.2373]], "relaxed_in": "r²SCAN+rVV10", "starting_structure": "a calculated one from the Alexandria database"}, "values": {"magnetic_order": "ferromagnetic", "kind_of_order_is_decided_in_this_method": false, "net_moment_μB_per_formula_unit": 1.0, "magnetisation_T": 0.14, "site_moments_μB": {"Pa": 0.68}, "spin_polarisation_at_fermi_level_percent": 100, "whole_band_gap_of_the_insulating_spin_eV": 3.24, "with_spin_orbit": {"sizes_of_spin_moments_μB": {"Pa": 0.65}, "net_spin_moment_μB_per_formula_unit": 0.98}, "without_it_on_the_same_k_points": {"sizes_of_spin_moments_μB": {"Pa": 0.68}, "net_spin_moment_μB_per_formula_unit": 1.0}, "list_of_orders": [{"order": "parallel spins", "energy_meV_per_magnetic_atom": 0}, {"order": "spins opposed in none of the Pa–Pa pairs at 3.69 Å, none at 6.38 Å and all at 7.32 Å", "energy_meV_per_magnetic_atom": 0.3}, {"order": "spins opposed in 1/3 of the Pa–Pa pairs at 3.69 Å, 2/3 at 6.38 Å and 5/6 at 7.32 Å", "energy_meV_per_magnetic_atom": 16.2}, {"order": "spins opposed in 1/3 of the Pa–Pa pairs at 3.69 Å, 2/3 at 6.38 Å and 1/6 at 7.32 Å", "energy_meV_per_magnetic_atom": 16.2}]}, "ground_state": {"method": "r²SCAN+rVV10", "program": "dft", "energy_above_hull_meV_per_atom": 0}, "notes_on_the_results": {"notes": ["By their coarse meshes of k-points, the list's energies can be several meV off.", "The moments on protactinium are the spins alone, without the orbital moment, which opposes the spin and is usually as large or larger. The real moments on protactinium, and their order, may be quite different, and in many such metals they vanish.", "The magnetic order is undecided, since the lowest states are too close to rank with confidence. One of them has opposed spins and no net moment, and the values are for another.", "This is the lowest state found from eight collinear starts. The list's distances and energies, per Pa, are from rougher runs with fewer k-points, on the structure relaxed from parallel spins. With the full k-points, and relaxed only where that promised a gain, the best other state lies 0.1 meV per Pa higher. The list leaves out further states, from +24 up.", "It is a half-metal, with its gap in the minority spin. DFT can miss strong correlation in the 5f bands of protactinium, so the real states at the Fermi level may be quite different.", "Spin–orbit coupling takes the ground state's density of states at the Fermi level from 0.10 to 0.13 per eV per atom."]}}